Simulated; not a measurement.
{"series": "Light impurities in Ni, between the sites", "what_changes": "the guest", "about": "These values are gathered from the members' own records, and the series may have further members that aren't given here. A pair of members is compared in the methods that have both. The methods disagree on it if two put it in opposite orders, each by more than any stated margin, and it's otherwise too close to tell if one is within that margin. Signs are counted likewise. A percentage is null where the mean size is within the margin. Agreement between methods doesn't show that they're right.", "quantities": [{"quantity": "the static solution energy from the guest's element, in eV", "methods_and_checks": [{"for": ["H"], "about": "Calculated in VASP, in an ideal crystal, at RPBE's structures, which began from learned potentials' searches. The other methods are single points. A check against measurements of hydrogen in metals met our marks for the heats of solution, solubilities and vacancies' binding or dissociation energies."}, {"for": ["He"], "about": "Calculated in VASP, in an ideal crystal, at RPBE's structures, which began from learned potentials' searches. The other methods are single points. A check against measurements of helium in metals had too few cases for a verdict."}, {"for": ["B", "C", "N", "O"], "about": "Calculated in VASP, in an ideal crystal, at RPBE's structures, which began from learned potentials' searches. The other methods are single points. A check against measurements of B, C, N or O in metals missed our marks for the heats of solution."}, {"for": ["F", "P", "S", "Cl", "Ar", "Br", "I"], "about": "Calculated in VASP, in an ideal crystal, at RPBE's structures, which began from learned potentials' searches. The other methods are single points. We found no sound measurement for this sort of guest and host, so these values are unchecked."}], "members": [{"member": "H", "note": "The guest's element is taken as H₂ gas.", "RPBE": 0.24, "r²SCAN": 0.23, "PBEsol": -0.11}, {"member": "He", "note": "The guest's element is taken as He gas.", "RPBE": 4.65, "r²SCAN": 4.75, "PBEsol": 4.6}, {"member": "B", "note": "The guest's element is taken as α-rhombohedral B.", "RPBE": 0.13, "r²SCAN": 0.55, "PBEsol": 0.17}, {"member": "C", "note": "The guest's element is taken as diamond, which is not its standard state.", "RPBE": 0.62, "r²SCAN": 1.09, "PBEsol": 0.59}, {"member": "N", "note": "The guest's element is taken as N₂ gas.", "RPBE": 1.12, "r²SCAN": 1.14, "PBEsol": 0.43}, {"member": "O", "note": "The guest's element is taken as O₂ gas.", "RPBE": 0.86, "r²SCAN": 0.65, "PBEsol": 0.47}, {"member": "F", "note": "The guest's element is taken as F₂ gas.", "RPBE": 1.66, "r²SCAN": 1.1, "PBEsol": 1.86}, {"member": "P", "note": "The guest's element is taken as P₂ gas, which is not its standard state.", "r²SCAN": 0.84, "PBEsol": 0.09}, {"member": "S", "note": "The guest's element is taken as S₂ gas, which is not its standard state.", "RPBE": 1.4, "r²SCAN": 1.88, "PBEsol": 0.97}, {"member": "Cl", "note": "The guest's element is taken as Cl₂ gas.", "RPBE": 4.69, "r²SCAN": 5.06, "PBEsol": 4.34}, {"member": "Ar", "note": "The guest's element is taken as Ar gas. In its lowest form the guest has taken a host atom's site, and pushed that atom out. Its own record lists a doubt.", "RPBE": 10.92, "r²SCAN": 11.36, "PBEsol": 10.95}, {"member": "Br", "note": "The guest's element is taken as Br₂ gas, which is not its standard state. Its own record lists a doubt.", "RPBE": 6.23, "r²SCAN": 6.87, "PBEsol": 6.1}, {"member": "I", "note": "The guest's element is taken as I₂ gas, which is not its standard state. In its lowest form the guest has taken a host atom's site, and pushed that atom out. In the lowest interstitial at least one of the host's atoms has left its own site, which may take a high barrier. The values assume that such an atom stays near, though it may go off altogether and leave the guest with a vacancy. By the quicker settings, the guest in the undisturbed crystal lies about 0.8 eV higher, and would have a higher solution energy, a stronger binding to vacancies and perhaps a lower barrier, by up to that much. Its own record lists a doubt.", "RPBE": 6.78, "r²SCAN": 7.75, "PBEsol": 6.58}]}, {"quantity": "the static migration barrier in the easiest direction, in eV", "methods_and_checks": [{"for": ["H"], "about": "Calculated in VASP, in an ideal crystal, at RPBE's structures, which began from learned potentials' searches. The other methods are single points. A check against measurements of hydrogen in metals missed our marks for the activation energies."}, {"for": ["He", "F", "P", "S", "Cl", "Ar", "Br", "I"], "about": "Calculated in VASP, in an ideal crystal, at RPBE's structures, which began from learned potentials' searches. The other methods are single points. We found no sound measurement for this sort of guest and host, so these values are unchecked."}, {"for": ["B", "C", "N", "O"], "about": "Calculated in VASP, in an ideal crystal, at RPBE's structures, which began from learned potentials' searches. The other methods are single points. A check against measurements of B, C, N or O in metals missed our marks for the diffusivities."}], "members": [{"member": "H", "RPBE": 0.38, "r²SCAN": 0.4, "PBEsol": 0.47}, {"member": "He", "note": "With vacancies in equilibrium, RPBE has only about 10^-10 of the guests as interstitials at 400 °C. Its own record lists a doubt.", "RPBE": 0.12, "PBEsol": 0.12}, {"member": "B", "RPBE": 1.38, "r²SCAN": 1.51, "PBEsol": 1.51}, {"member": "C", "RPBE": 1.61, "r²SCAN": 1.69, "PBEsol": 1.79}, {"member": "N", "RPBE": 1.25, "r²SCAN": 1.32, "PBEsol": 1.43}, {"member": "O", "RPBE": 0.61, "r²SCAN": 0.57, "PBEsol": 0.81}, {"member": "F", "note": "With vacancies in equilibrium, RPBE has only about 10^-10 of the guests as interstitials at 400 °C.", "RPBE": 0.45, "r²SCAN": 0.73, "PBEsol": 0.47}, {"member": "P", "note": "With vacancies in equilibrium, RPBE has only about 10^-16 of the guests as interstitials at 400 °C.", "RPBE": 1.03, "r²SCAN": 1.11, "PBEsol": 1.08}, {"member": "S", "note": "With vacancies in equilibrium, RPBE has only about 10^-12 of the guests as interstitials at 400 °C.", "RPBE": 1.09, "r²SCAN": 1.06, "PBEsol": 1.17}, {"member": "Cl", "note": "With vacancies in equilibrium, RPBE has only about 10^-18 of the guests as interstitials at 400 °C.", "RPBE": 0.46, "r²SCAN": 0.33, "PBEsol": 0.66}, {"member": "Ar", "note": "In its lowest form the guest has taken a host atom's site, and pushed that atom out. With vacancies in equilibrium, RPBE has only about 10^-27 of the guests as interstitials at 400 °C. Its own record lists a doubt.", "r²SCAN": 0.29}, {"member": "Br", "note": "With vacancies in equilibrium, RPBE has only about 10^-27 of the guests as interstitials at 400 °C. Its own record lists a doubt.", "RPBE": 0.47, "r²SCAN": 0.45, "PBEsol": 0.61}, {"member": "I", "note": "In its lowest form the guest has taken a host atom's site, and pushed that atom out. In the lowest interstitial at least one of the host's atoms has left its own site, which may take a high barrier. The values assume that such an atom stays near, though it may go off altogether and leave the guest with a vacancy. By the quicker settings, the guest in the undisturbed crystal lies about 0.8 eV higher, and would have a higher solution energy, a stronger binding to vacancies and perhaps a lower barrier, by up to that much. With vacancies in equilibrium, RPBE has only about 10^-29 of the guests as interstitials at 400 °C. Its own record lists a doubt.", "RPBE": 0.69, "r²SCAN": 0.92, "PBEsol": 0.92}]}, {"quantity": "log₁₀ of a lone interstitial's diffusivity in m²/s, in the fastest direction at 400 °C, by transition-state theory with the guest's own vibrations", "methods_and_checks": [{"for": ["H"], "about": "Calculated in VASP, in an ideal crystal, at RPBE's structures, which began from learned potentials' searches. The other methods are single points. A check against measurements of hydrogen in metals missed our marks for the activation energies."}, {"for": ["He", "F", "P", "S", "Cl", "Ar", "Br", "I"], "about": "Calculated in VASP, in an ideal crystal, at RPBE's structures, which began from learned potentials' searches. The other methods are single points. We found no sound measurement for this sort of guest and host, so these values are unchecked."}, {"for": ["B", "C", "N", "O"], "about": "Calculated in VASP, in an ideal crystal, at RPBE's structures, which began from learned potentials' searches. The other methods are single points. A check against measurements of B, C, N or O in metals missed our marks for the diffusivities."}], "members": [{"member": "H", "RPBE": -9.5, "r²SCAN": -9.7, "PBEsol": -10.2}, {"member": "He", "note": "With vacancies in equilibrium, RPBE has only about 10^-10 of the guests as interstitials at 400 °C. Its own record lists a doubt.", "RPBE": -7.2, "r²SCAN": -7.7, "PBEsol": -7.2}, {"member": "B", "RPBE": -15.9, "r²SCAN": -16.9, "PBEsol": -16.9}, {"member": "C", "RPBE": -17.5, "r²SCAN": -18.4, "PBEsol": -18.8}, {"member": "N", "RPBE": -15.6, "r²SCAN": -16.1, "PBEsol": -16.9}, {"member": "O", "RPBE": -11.0, "r²SCAN": -10.6, "PBEsol": -12.4}, {"member": "F", "note": "With vacancies in equilibrium, RPBE has only about 10^-10 of the guests as interstitials at 400 °C.", "RPBE": -9.7, "r²SCAN": -11.8, "PBEsol": -9.8}, {"member": "P", "note": "With vacancies in equilibrium, RPBE has only about 10^-16 of the guests as interstitials at 400 °C.", "RPBE": -13.2, "r²SCAN": -13.8, "PBEsol": -13.6}, {"member": "S", "note": "With vacancies in equilibrium, RPBE has only about 10^-12 of the guests as interstitials at 400 °C.", "RPBE": -13.5, "r²SCAN": -13.4, "PBEsol": -14.1}, {"member": "Cl", "note": "With vacancies in equilibrium, RPBE has only about 10^-18 of the guests as interstitials at 400 °C.", "RPBE": -9.8, "r²SCAN": -8.8, "PBEsol": -11.2}, {"member": "Ar", "note": "In its lowest form the guest has taken a host atom's site, and pushed that atom out. With vacancies in equilibrium, RPBE has only about 10^-27 of the guests as interstitials at 400 °C. Its own record lists a doubt.", "r²SCAN": -8.2, "PBEsol": -7.4}, {"member": "Br", "note": "With vacancies in equilibrium, RPBE has only about 10^-27 of the guests as interstitials at 400 °C. Its own record lists a doubt.", "RPBE": -11.0, "r²SCAN": -10.8, "PBEsol": -12.0}, {"member": "I", "note": "In its lowest form the guest has taken a host atom's site, and pushed that atom out. In the lowest interstitial at least one of the host's atoms has left its own site, which may take a high barrier. The values assume that such an atom stays near, though it may go off altogether and leave the guest with a vacancy. By the quicker settings, the guest in the undisturbed crystal lies about 0.8 eV higher, and would have a higher solution energy, a stronger binding to vacancies and perhaps a lower barrier, by up to that much. With vacancies in equilibrium, RPBE has only about 10^-29 of the guests as interstitials at 400 °C. Its own record lists a doubt.", "RPBE": -13.0, "r²SCAN": -14.7, "PBEsol": -14.6}]}]}